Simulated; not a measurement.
{"formula": "Tl2MnCr3F12", "space_group": "R-3m", "property": "magnetic ground state among collinear orders", "method": {"name": "r²SCAN+U (U = 1.7 eV on Mn and 1 eV on Cr)", "program": "dft", "known_error": "On oxides and halides with a U in our tests, it told rightly whether a magnet has a net moment or is an antiferromagnet in 158 of 184, missed measured ordered moments by 0.3 μB on average, and gave an order to 10 of 11 that really have none. Its competing phases and elements may have used any of our builds. Put on one zero, their energies agreed within 0.13 meV per atom in nine of ten, but about one magnetic run in fifty ended in another state."}, "notes": ["The moments are spins alone, and a site's is that within a sphere whose radius is about 0.4 of its atom's shortest bond.", "The values with spin–orbit coupling rest on a further run, with no atom moved and the spins started along c. All the others leave it out.", "The polarisation is averaged over about 0.1 eV."], "caution": "Some of these results are doubtful; see the notes after them.", "values": {"magnetic_order": "ferrimagnetic", "kind_of_order_is_decided_in_this_method": false, "net_moment_μB_per_formula_unit": 5.0, "magnetisation_T": 0.2, "site_moments_μB": {"Mn": -4.25, "Cr": 2.67}, "spin_polarisation_at_fermi_level_percent": 100, "whole_band_gap_of_the_insulating_spin_eV": 3.66, "with_spin_orbit": {"sizes_of_spin_moments_μB": {"Mn": 4.25, "Cr": 2.67}, "net_spin_moment_μB_per_formula_unit": 5.0}, "without_it_on_the_same_k_points": {"sizes_of_spin_moments_μB": {"Mn": 4.25, "Cr": 2.67}, "net_spin_moment_μB_per_formula_unit": 5.0}, "list_of_orders": [{"order": "spins opposed in half of the Cr–Mn pairs at 3.71 Å and none of the Cr–Cr pairs at 3.75 Å", "energy_meV_per_magnetic_atom": -0.1}, {"order": "the ground state's order (spins opposed in all of the Cr–Mn pairs at 3.71 Å and none of the Cr–Cr pairs at 3.75 Å)", "energy_meV_per_magnetic_atom": 0.0}, {"order": "parallel spins", "energy_meV_per_magnetic_atom": 0}]}, "structure": {"cell": {"a": 7.494, "c": 18.013}, "sites": [["Tl", "6c", 0, 0, 0.333], ["Mn", "3a", 0, 0, 0], ["Cr", "9d", 0.5, 0, 0.5], ["F", "18h", 0.1219, 0.8781, 0.1877], ["F", "18h", 0.1374, 0.8626, 0.938]], "relaxed_in": "r²SCAN+U (U = 1.7 eV on Mn and 1 eV on Cr)", "starting_structure": "a calculated one from the Alexandria database"}, "ground_state": {"method": "r²SCAN+U", "program": "dft", "energy_above_hull_meV_per_atom": 14}, "notes_on_the_results": {"notes": ["By their coarse meshes of k-points, the list's energies can be several meV off.", "The lowest calculated mixture of competing phases rests on the fitted energy of Cr, with which that metal's compounds are usually off by 0.1 eV for each of its atoms, and seldom by over 0.3. Alloys and other metal-rich compounds of Cr are left out in r²SCAN+U, and one of them might lower the mixture.", "The magnetic order is undecided, since the lowest states are too close to rank with confidence. One of them has opposed spins and no net moment, and the values are for another. Spins are opposed in all of the Cr–Mn pairs at 3.70 Å and in none of the Cr–Cr pairs at 3.75 Å. The pairs that F bridges at over 140° are Cr–F–Cr at 3.75 Å (143°), all parallel.", "This is the lowest state found from nine collinear starts. The list's distances and energies, per Mn or Cr atom, are from rougher runs with fewer k-points, on the structure relaxed from parallel spins. With the two compared states relaxed and with the full k-points, this state lies 0.2 meV per Mn or Cr atom below parallel spins. The order that is lowest in the list ends 0.1 meV per Mn or Cr atom above this one. The list leaves out further states, from +21 up.", "The electrons with a U may settle in several states, and this is the lowest that a search found in this cell.", "The ground state's Fermi level lies about 0.2 eV above a gap of about 2.1 eV, with 1 electron between them for every 18 atoms. It is a half-metal, with its gap in the minority spin.", "The crystal comes out as a metal with its U, which suits insulators: a U favours moments, and an order of charges or orbitals that would open a gap can be missed."]}}